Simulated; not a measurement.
{"formula": "KSr2BiF8", "space_group": "I4/mmm", "property": "refractive index and optical absorption", "method": {"name": "r²SCAN with spin–orbit coupling, by independent particles, with the shift that would give HSE06's gap without the coupling, and without excitons, local fields or phonons", "program": "dft", "known_error": "In our tests it missed 15 measured gaps of compounds of Tl, Pb or Bi by 0.4 eV on average, mostly too low, and eight refractive indices were 4% too high."}, "notes": ["Each transition is smeared by 0.1 eV, which limits how well an onset is placed.", "The remaining notes are on the crystal's structure and ground state.", "Without spin–orbit coupling, the gap in r²SCAN of a compound of Pb, Bi or Po can be far wider than the real one, as it is in PbTe and Bi₂Te₃.", "With spin–orbit coupling a gap in r²SCAN is usually too narrow, so it needn't be nearer the real one than the gap without."], "structure": {"cell": {"a": 5.855, "c": 11.368}, "sites": [["K", "2a", 0, 0, 0], ["Sr", "4d", 0, 0.5, 0.25], ["Bi", "2b", 0, 0, 0.5], ["F", "16m", 0.2312, 0.2312, 0.3746]], "relaxed_in": "r²SCAN", "starting_structure": "a calculated one, made by putting other elements into a structure from the Materials Project or the Crystallography Open Database and relaxing it with the learned potential PET-OMat"}, "values": {"refractive_index_at_long_wavelengths": 1.57, "electronic_permittivity": 2.48, "refractive_index_at_589_nm": 1.59, "refractive_index_at_589_nm_by_polarisation": {"across c": 1.59, "along c": 1.6}, "birefringence_at_long_wavelengths": 0.008, "birefringence_at_589_nm": 0.008, "abbe_number": 46, "onset_of_direct_absorption_at_1_per_μm_eV": 6.02, "onset_above_band_gap_eV": 0.12, "onset_of_direct_absorption_at_10_per_μm_eV": 6.02, "direct_absorption_at_589_nm_per_μm": 0, "efficiency_of_an_ideal_solar_cell_0.5_μm_thick_by_direct_absorption_percent": 0.0}, "ground_state": {"method": "r²SCAN", "program": "dft", "energy_above_hull_meV_per_atom": 9, "magnetic_order": "none"}, "notes_on_the_results": {"notes": ["Every transition is moved up by 0.99 eV, which without the coupling would make the least direct gap 7.14 eV, as in HSE06. The coupling narrows r²SCAN's least direct gap by 1.12 eV, to 5.03 eV, which the shift makes 6.02 eV. It narrows r²SCAN's band gap by 1.17 eV, and the same change turns the 7.06 eV in HSE06 into 5.89 eV.", "Up to 13 eV, the mean ε₂, smoothed by 0.1 eV, has 6 peaks, of which the lowest in energy and the most prominent are 3.2 at 6.1 eV, 2.4 at 8.0 eV, 2.9 at 8.5 eV and 1.7 at 10.2 eV.", "Without the coupling, by the same functional and shift, absorption would reach 1 per μm at 7.14 eV, which is 0.08 eV above its band gap of 7.06 eV; the index at 589 nm would be 1.57; the Abbe number would be 56.6; a film's efficiency would be 0.0%."]}, "run_times": {"this_property": ["r²SCAN single point (12 atoms, 75 k-points): 8 s on 4 vCPUs (Intel Xeon).", "HSE06 single point with band energies (12 atoms, 32 k-points, bands at 3 k-points): 13 s on 16 vCPUs (Intel Xeon).", "r²SCAN+SOC single point with band energies (12 atoms, 75 k-points, with a search for the band edges over many further k-points): 23 s on 16 vCPUs (AMD EPYC).", "r²SCAN+SOC single point with independent-particle optics (12 atoms, 75 k-points, 9,375-point k-mesh for the optics, 208 bands): 7.4 min on 16 vCPUs (AMD EPYC).", "r²SCAN single point with independent-particle optics (12 atoms, 75 k-points, 9,375-point k-mesh for the optics, 104 bands): 67 s on 16 vCPUs (AMD EPYC).", "r²SCAN single point with independent-particle optics (12 atoms, 5×5×5 k-mesh, 104 bands, k·p interpolation between the k-points): 27 s on 4 vCPUs (AMD EPYC).", "Together these used 2.5 vCPU-hours."]}}